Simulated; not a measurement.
{"formula": "Au4Al2Sn", "space_group": "R-3m", "property": "electric field gradients and quadrupole couplings", "method": {"name": "r²SCAN", "program": "dft", "known_error": "These runs use's own PAW data, which differ from the ground state's."}, "notes": ["The gradients are for atoms at rest. Vzz is the tensor's principal value of largest size. A coupling is the size of eQVzz/h, for the isotope's tabulated quadrupole moment Q (Stone, IAEA, INDC(NDS)-0833, 2021). A site's number counts its element's sites in the structure's order.", "Spin–orbit coupling is left out, which can move the gradients at and beside Au and Sn. In our tests it moved some heavy elements' by next to nothing, and Bi's in Bi₂Se₃ by over half."], "caution": "Some of these results are doubtful; see the notes after them.", "values": {"sites": {"Au1": {"Vzz_1e21_V_per_m2": 9.8, "asymmetry": 0.0, "Vzz_axis": "along c", "isotope": "197Au", "quadrupole_coupling_size_MHz": 130, "highest_NQR_line_MHz": 64.8}, "Au2": {"Vzz_1e21_V_per_m2": 12.9, "asymmetry": 0.0, "Vzz_axis": "along c", "isotope": "197Au", "quadrupole_coupling_size_MHz": 170, "highest_NQR_line_MHz": 85.1}, "Au3": {"Vzz_1e21_V_per_m2": 1.77, "asymmetry": 0.0, "Vzz_axis": "along c (towards a neighbouring Al)", "isotope": "197Au", "quadrupole_coupling_size_MHz": 23.4, "highest_NQR_line_MHz": 11.7}, "Au4": {"Vzz_1e21_V_per_m2": -7.8, "asymmetry": 0.0, "Vzz_axis": "along c (towards a neighbouring Al)", "isotope": "197Au", "quadrupole_coupling_size_MHz": 103, "highest_NQR_line_MHz": 51.6}, "Au5": {"Vzz_1e21_V_per_m2": -5.74, "asymmetry": 0.0, "Vzz_axis": "along c (along its bonds to Al and Au)", "isotope": "197Au", "quadrupole_coupling_size_MHz": 75.9, "highest_NQR_line_MHz": 38.0}, "Al1": {"Vzz_1e21_V_per_m2": -0.81, "asymmetry": 0.0, "isotope": "27Al", "quadrupole_coupling_size_MHz": 2.87, "highest_NQR_line_MHz": 0.862}, "Al2": {"Vzz_1e21_V_per_m2": 0.28, "asymmetry": 0.0, "isotope": "27Al", "quadrupole_coupling_size_MHz": 0.993, "highest_NQR_line_MHz": 0.298}, "Sn": {"Vzz_1e21_V_per_m2": null}}}, "structure": {"cell": {"a": 4.356, "c": 49.121}, "sites": [["Au", "3a", 0, 0, 0], ["Au", "3b", 0, 0, 0.5], ["Au", "6c", 0, 0, 0.1289], ["Au", "6c", 0, 0, 0.2359], ["Au", "6c", 0, 0, 0.2957], ["Al", "6c", 0, 0, 0.1842], ["Al", "6c", 0, 0, 0.3505], ["Sn", "6c", 0, 0, 0.4081]], "relaxed_in": "r²SCAN", "starting_structure": "a calculated one from the Alexandria database"}, "ground_state": {"method": "r²SCAN", "program": "dft", "energy_above_hull_meV_per_atom": 63, "magnetic_order": "none"}, "notes_on_the_results": {"notes": ["In 10²¹ V/m², Vzz comes out as −1.92 (asymmetry 0.00) at Sn. That isn't given as a value, since it changes much with the k-points.", "At Au3, a coarser mesh of k-points changes the gradient by 13%.", "At Au4, a coarser mesh of k-points changes the gradient by 8%.", "By Löwdin's projections in the DFT code, Au1's d orbitals hold 9.62 electrons, and dxy + dx²−y² − (dxz + dyz)/2 − dz² is −0.10, with z along the axis of Vzz; Au2's d orbitals hold 9.63 electrons, and dxy + dx²−y² − (dxz + dyz)/2 − dz² is −0.11, with z along the axis of Vzz; Au4's d orbitals hold 9.63 electrons, and dxy + dx²−y² − (dxz + dyz)/2 − dz² is +0.03, with z along the axis of Vzz. These counts move charge from anions to cations, so they compare only between sites with like neighbours, and to about 0.03 electron. A positive imbalance makes Vzz more positive, but uneven p orbitals, which aren't counted, often outweigh it.", "The gradient at Au1, Au2, Au3, Au4 and Au5 is less sure than the known error says. Those of linear gold(I) were 11 to 38% too small, and those of square-planar gold(III) up to 1.9 mm/s off, most of all where the measured one is near zero.", "At Al1 and Al2, a coarser mesh of k-points may change the gradient by up to a quarter, or by 0.04 × 10²¹ V/m² where it is small."]}, "run_times": {"this_property": ["r²SCAN single point with electric field gradients (14 atoms, 968 k-points): 1.9 min on 4 vCPUs (Intel Xeon).", "r²SCAN single point with electric field gradients on a coarser k-mesh as a check (14 atoms, 361 k-points): 17 s on 4 vCPUs (Intel Xeon).", "r²SCAN single point (14 atoms, 361 k-points): 50 s on 4 vCPUs (Intel Xeon).", "Together these used 12 vCPU-minutes."]}}